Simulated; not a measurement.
{"formula": "TlFeW2O8", "space_group": "P-3m1", "property": "effective masses", "method": {"name": "r²SCAN+U without spin–orbit coupling or phonons, as the bare bands' conductivity masses, averaged over each edge's carriers at 300 K", "program": "The DFT code and BoltzTraP2 26.3.1"}, "notes": ["A carrier's mass is the harmonic mean over directions.", "The distance to the next band is the least at one k-point, among the states within 0.1 eV of the edge.", "The masses are averaged over magnetic domains.", "Spin–orbit coupling on its heavy atoms can change the masses markedly.", "The moments are held in their order, which a real crystal may have lost at 300 K. Another order, even of nearly the same energy, can halve or double a heavy mass.", "Values are capped at 50 mₑ. A heavier mass is only rough, and the interpolation's noise can make it far too light.", "These masses can depend strongly on the U, and with the same U two codes differed by a quarter in one of our tests. Real carriers in such a crystal may hop as small polarons, which are left out.", "The remaining notes are on the crystal's structure and ground state.", "In our tests on oxides, the gap in r²SCAN with a U missed measured ones by 0.5 eV on average, and was about as often too wide as too narrow.", "r²SCAN+U can choose the wrong magnetic order, or give one to a crystal that really has none."], "caution": "Some of these results are doubtful; see the notes after them.", "structure": {"cell": {"a": 5.728, "c": 7.349}, "sites": [["Tl", "1a", 0, 0, 0], ["Fe", "1b", 0, 0, 0.5], ["W", "2d", "1/3", "2/3", 0.2626], ["O", "2d", "1/3", "2/3", 0.0257], ["O", "6i", 0.1621, 0.8379, 0.3392]], "relaxed_in": "r²SCAN+U (U = 2.5 eV on Fe and 3 eV on W)", "starting_structure": "a calculated one from the Open Quantum Materials Database"}, "values": {"electron_mass_mₑ": 3.9, "electron_masses_by_direction_mₑ": {"in the ab plane": 2.7, "along c": "over 50"}, "electron_density_of_states_mass_mₑ": 6.7, "effective_density_of_conduction_states_at_300_K_per_cm3": 4.4e+20, "distance_to_the_next_conduction_band_of_its_spin_eV": 0.07, "hole_mass_mₑ": 4.7, "hole_masses_by_direction_mₑ": {"in the ab plane": 9.7, "along c": 2.3}, "hole_density_of_states_mass_mₑ": 11, "effective_density_of_valence_states_at_300_K_per_cm3": 8.9e+20, "distance_to_the_next_valence_band_of_its_spin_eV": 0.0}, "ground_state": {"method": "r²SCAN+U", "program": "dft", "energy_above_hull_meV_per_atom": 45, "magnetic_order": "antiferromagnetic"}, "notes_on_the_results": {"notes": ["Electrons: 2.68 mₑ in the ab plane and 70 along c, with a harmonic mean of 3.95. Their density-of-states mass, with all bands and valleys, is 6.74 mₑ. At the edge's own wavevector, the next band of its spin lies 0.17 eV higher. Among the states within 0.1 eV of the edge, that vertical distance falls to about 0.07 eV.", "The magnetic cell is twice as large as the crystal's primitive cell. That folds the bands, so the next band can be the same one, brought from another wavevector."], "on_the_method": {"known_error": "We have no test on magnets or on bands as narrow as its electrons' and holes', whose masses depend strongly on the functional and the U, and whose real carriers often hop as small polarons."}}, "run_times": {"this_property": ["r²SCAN+U single point with band energies, 6 runs (24 atoms, 144 k-points, spin-polarised): from 33 s (bands at 1 k-point) to 2.9 min (bands at 320 k-points) on 16 vCPUs, summing to 7.5 min.", "BoltzTraP2, band interpolation and Boltzmann transport (24 atoms, 26 bands, 545 irreducible k-points): 7 s on 4 vCPUs (AMD EPYC).", "Together these used 2.0 vCPU-hours."]}}